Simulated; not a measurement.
{"formula": "Ti3NbC2", "space_group": "R-3m", "property": "optical response and colour of a metal", "method": {"name": "r²SCAN", "program": "our DFT code", "known_error": "In our tests on 21 metals, its reflectance near 633 nm missed the measured one by 4 percentage points in the median, but by 19 to 28 in copper, TiN and AuAl₂, and in an earlier test by 38 in VN."}, "notes": ["The spectrum is that of independent particles, without local fields or spin–orbit coupling. The free electrons' damping isn't calculated, but taken as 0.1 eV. The transitions between bands are smeared by 0.1 eV, and their lifetimes, which would smooth peaks and dips, are left out.", "A reflectance is a flat surface's at normal incidence, and the colour is that of its mirror reflection in daylight. They and ε are means over polarisations. The film is free-standing and has that mean ε, and the sunlight is AM1.5G. The sphere is far smaller than the wavelength, and a value for a range is a mean over photon energy.", "The lowest plasmon is taken as the first energy at which ε₁ rises through zero with an ε₂ under 2, or under 5 if that zero is sharp. The strongest peak of energy loss can lie far higher. Over 8 eV ε₁ often grazes zero, so the plasmon can be many eV wide, and another zero could have counted. Its energy hasn't been tested against measurement."], "values": {"unscreened_plasma_energy_of_free_electrons_eV": 3.81, "least_unscreened_plasma_energy_over_polarisations_eV": 3.69, "polarisation_of_plasmon_and_onset": "none, as they are those of the mean ε", "lowest_plasmon_eV": 18.29, "interband_onset_eV": null, "reflectance_percent": {"450 nm": 44, "550 nm": 49, "633 nm": 52, "650 nm": 53}, "permittivity_at_633_nm": {"ε1": 0.11, "ε2": 18}, "interband_ε2": {"0.5 eV": 34, "0.75 eV": 27, "1 eV": 29, "1.25 eV": 25, "1.5 eV": 25, "2 eV": 18, "3 eV": 11, "5 eV": 10}, "colour_CIELAB": {"L*": 76, "a*": 0, "b*": 6, "C*": 6}, "sunlight_absorbed_by_an_opaque_piece_percent": 46, "daylight_through_a_10_nm_film_percent": 27, "width_of_hyperbolic_range_eV": 0.0, "absorption_of_a_small_sphere_in_water_um2_per_um3": {"400 to 700 nm": 17, "700 to 1350 nm": 5.6}, "mean_interband_ε2_from_800_to_2500_nm": 27}, "structure": {"cell": {"a": 6.197, "c": 14.549}, "sites": [["Ti", "18h", 0.1658, 0.8342, 0.0784], ["Nb", "6c", 0, 0, 0.2522], ["C", "3a", 0, 0, 0], ["C", "9e", 0.5, 0, 0]], "relaxed_in": "r²SCAN", "starting_structure": "a calculated one from the Alexandria database"}, "ground_state": {"method": "r²SCAN", "program": "our DFT code", "energy_above_hull_meV_per_atom": 79, "magnetic_order": "none"}, "repeats": [{"of": "a metal's optical spectrum", "report": ["Where the record gives no value, any figure that this repeat has for it isn't a value either.", "Optical spectrum by independent particles, in VASP with r²SCAN, on the structure that r²SCAN relaxed in our DFT code, without local fields or spin–orbit coupling. It takes from our DFT code what the highest bands add to ε₁. The free electrons' damping isn't calculated, but taken as 0.1 eV. VASP smears the transitions by 0.25 eV, against 0.1 in our DFT code, so more of the lowest ones' absorption can show at 0.5 eV.", "The free electrons' plasma energy is 3.68 eV (3.7 across c and 3.6 along c). The mean ε₁ first rises through zero at 1.01 eV, but with an ε₂ of 29 that is too damped to count as a plasmon. The lowest zero that is sharp, or has little loss, is the plasmon at 18.34 eV.", "The transitions between bands give a mean ε₂ of 49 at 0.5 eV, 28 at 1 eV, 18 at 2 eV, 12 at 3 eV and 10 at 5 eV. It is already over 1 at 0.3 eV, the lowest energy that is looked at, so no onset is given. A clear window, in which it stays under 1 just above the plasmon, is looked for only where the plasmon lies under 5 eV.", "At 633 nm (1.96 eV) the mean ε is 0.74 + 18i, which carries no surface plasmon at this wavelength, so that the quality −ε₁/ε₂ counts as 0, and a flat surface reflects 51%, as a mean over polarisations. By axis, ε is 2.3 + 17i across c and −2.3 + 20i along c. By axis it reflects 49% across c and 56% along c, a contrast of 7 points.", "It reflects 44% at 450 nm, 49% at 550 nm and 52% at 650 nm. In daylight that is a lightness L* of 75, with a* = 0 (red is positive and green negative) and b* = 5 (yellow is positive and blue negative), for a chroma of 5.", "An opaque piece absorbs 46% of sunlight (AM1.5G), and a free film 10 nm thick, with its ε averaged over directions, would pass 28% of daylight.", "A sphere of it in water, far smaller than the wavelength, has a cross-section for absorption, in μm² for each μm³, of 16 from 400 to 700 nm and 5.7 from 700 to 1350 nm, as means over photon energy. It has no strong, clear peak between 0.5 and 5 eV, but rises to 46 by 5 eV. The sphere's plasmon needs ε₁ near −3.5 and a small ε₂.", "From 800 to 2500 nm the transitions between bands give a mean ε₂ of 30. Within that range their ε₂ is 49 at 0.5 eV, 32 at 0.75 eV, 28 at 1 eV, 25 at 1.25 eV and 23 at 1.5 eV.", "From 1.51 eV to 2.92 eV, ε₁ is negative for one polarisation and positive for another, and that is the widest of several such stretches. But to count as hyperbolic it has to be larger in size than ε₂ in both, and no such range is 0.05 eV wide. Within that stretch it comes nearest at 2.56 eV, where ε is 2.6 + 14i across c and −2.0 + 13i along c.", "These values are from the mean of the spectra on several k-meshes, whose plasma energies are 3.7, 3.7 and 3.7 eV."]}], "notes_on_the_results": {"notes": ["The free electrons' plasma energy is 3.81 eV (3.9 across c and 3.7 along c). The mean ε₁ first rises through zero at 0.87 eV, but with an ε₂ of 28 that is too damped to count as a plasmon. The lowest zero that is sharp, or has little loss, is the plasmon at 18.29 eV.", "The mean ε₂ of the transitions between bands is already over 1 at 0.3 eV, the lowest energy that is looked at, so no onset is given. A clear window, in which it stays under 1 just above the plasmon, is looked for only where the plasmon lies under 5 eV.", "At 633 nm, by axis, ε is 1.6 + 18i across c and −2.8 + 20i along c. Depending on the polarisation, it reflects 50% across c and 56% along c, a contrast of 6 points.", "The absorption of a small sphere of it in water has no strong, clear peak between 0.5 and 5 eV, but rises to 45 μm² per μm³ by 5 eV. The sphere's plasmon needs ε₁ near −3.5 and a small ε₂.", "From 1.47 eV to 2.94 eV, ε₁ is negative for one polarisation and positive for another, and that is the widest of several such stretches. But to count as hyperbolic it has to be larger in size than ε₂ in both, and no such range is 0.05 eV wide. Within that stretch it comes nearest at 2.66 eV, where ε is 2.6 + 13i across c and −2.3 + 12i along c."]}, "run_times": {"this_property": ["Our DFT code, r²SCAN single point with independent-particle optics (12 atoms, 7×7×7 k-mesh, 91 empty bands): 17 min on 4 vCPUs (AMD EPYC)."]}}